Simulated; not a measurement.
{"conductor": "Rh (fcc)", "grain_boundary": "asymmetric 52.2° boundary (3 -4 0)/(2 -11 10) (Σ75)", "guest": "C", "series": ["One C atom in each repeat of the asymmetric 52.2° boundary (3 -4 0)/(2 -11 10) (Σ75) of Rh (fcc)"], "method_of_the_energies": "Plane-wave PAW DFT in our DFT code, at 0 K, without vibrations or spin–orbit coupling. The periodic cell has 236 atoms, and two boundaries about 15 Å apart, which an inversion makes alike. r²SCAN relaxed its atoms (to 0.015 eV/Å, on a coarser mesh, and without the program's test for saddles) and its third vector. The energies are single points on a mesh of 20 k-points in the whole zone, in a single layer along the normal, with a Gaussian smearing of 0.15 eV extrapolated to none, and with the search for lower electronic states on. Those in PBEsol and RPBE are on r²SCAN's structures, scaled evenly to each method's own bulk volume. The plane waves fade out smoothly around 540 eV in r²SCAN, 510 eV in PBEsol and 510 eV in RPBE. The segregation energy is the cost of moving the guest to the boundary from the perfect crystal, so a negative one favours the boundary. In the perfect crystal the guest has the lowest of 3 forms that r²SCAN relaxed, in holes that a learned potential proposed or in an atom's place. That cell is fixed, and has 144 sites and 72 k-points. Any of the host's atoms that are gained or lost count at the bulk's energy. The clean boundary has the same cutoffs and k-points.", "method_of_the_resistance": "Landauer transmission at zero bias between two semi-infinite perfect crystals, from plane-wave PAW DFT in our DFT code, in r²SCAN, PBEsol and LAK (the meta-GGA of Lebeda, Aschebrock and Kümmel), all on one structure. The junction's potential comes from a slab of 353 atoms, with about 15 Å or more of each crystal, k-points that span 38 Å or more, a Gaussian smearing of 0.1 eV and no search for lower electronic states. Each crystal's potential comes from a bulk run of its own. The plane waves fade out smoothly around 540 eV in r²SCAN, 510 eV in PBEsol and 570 eV in LAK. The conductance per area, G, is averaged over the electrons' energies at 300 K, with the atoms at rest, and is summed over 52 inequivalent k-points in r²SCAN, on a fixed mesh of 10×10. With G₁ and G₂ the perfect crystals' ballistic conductances, the specific resistance is 1/G − (1/G₁ + 1/G₂)/2, a formula that takes the arriving electrons' directions to be randomised. 1 fΩ m² is 10⁻¹⁵ Ω m². The junction is one boundary of the periodic cell, cut midway to the next on each side, and not relaxed again. The program's second, refined self-consistent run was left out.", "structure_found_by": "The clean boundary is the lowest that r²SCAN relaxed after a search on learned potentials. The learned potential PET-MAD relaxed one C atom in each of 190 of the boundary's holes, which gave 141 unlike sites that lie within 4 Å of its plane and beside a disturbed atom. This series takes that potential's three lowest, and others spread evenly over its ranks. This one was number 73 from the lowest, and r²SCAN relaxed it, with no annealing. The guests repeat with the cell.", "tests": "For three lone O and C atoms at such boundaries in Ru and Cu, finer meshes at the boundary changed the segregation energy by at most 0.025 eV (2.5%). A finer sum over k-points, with 15 Å of each crystal in place of 11, changed the added resistance by at most 3% of itself. Thicker grains weren't tested with a guest. Without one, grains about 1.7 times as thick changed the resistance by 7% in MoSi2, by 4% in Cu and by under 2% in seven other conductors. On 15 ordered grain boundaries in 11 conductors, 25 Å of each crystal in the slab changed the resistance by at most 0.5%. As a second code, SIESTA with TBtrans repeated 21 of our smaller general boundaries and faults in PBEsol, on the same structures and by the same formula. Of those, 9 had guests, and all were drawn at random. Our DFT code's whole resistance differed from SIESTA's by a median 0.9%, and by at most 19%.", "lab_check": "We found no usable measurement of what a known amount of an impurity adds to a boundary's resistance. On elemental metals' clean boundaries this method missed its lab check, as in earlier studies, since real polycrystals resisted up to several times as much. These energies haven't been compared with measurements.", "geometry": {"chosen": "At random, from the boundaries with unlike planes on the two sides that fit a small periodic cell, are turned by over 15° and lie over 10° from a symmetric one, leaving out those near Σ3 to Σ11. It stands for a general boundary, but isn't a draw from a real film's.", "lower grain": {"plane": "(3 -4 0)", "along_x": "[4 3 1]"}, "upper grain": {"plane": "(2 -11 10)", "along_x": "[5 0 -1]"}, "disorientation_deg": 52.2, "that_smallest_equivalent_rotation's_axis_from_the_boundary's_normal_deg": 90, "sigma": 75, "largest_strain_of_either_grain_in_the_plane_percent": 0.0, "r²SCAN_lattice_constants_A": [3.801, 3.801, 3.801]}, "guests_per_nm2": 0.92, "segregation_energy_eV": {"r²SCAN": 0.02, "PBEsol": 0.01, "RPBE": 0.05}, "resistance": {"r²SCAN": {"specific_resistance_fOhm_m2": 0.427, "conductance_per_fOhm_m2": 1.167, "perfect_crystal's_ballistic_conductance_per_fOhm_m2": {"lower grain": 2.34, "upper grain": 2.32}, "percent_of_channels_reflected": {"lower grain": 50.1, "upper grain": 49.6}, "percent_that_must_reflect_for_want_of_a_channel_at_the_same_wavevector_of_this_cell": {"lower grain": 3.0, "upper grain": 2.0}, "change_in_the_resistance_on_every_other_k_point_percent": 0.5}, "PBEsol": {"specific_resistance_fOhm_m2": 0.435, "conductance_per_fOhm_m2": 1.153, "perfect_crystal's_ballistic_conductance_per_fOhm_m2": {"lower grain": 2.33, "upper grain": 2.3}, "percent_of_channels_reflected": {"lower grain": 50.5, "upper grain": 49.9}, "percent_that_must_reflect_for_want_of_a_channel_at_the_same_wavevector_of_this_cell": {"lower grain": 3.0, "upper grain": 2.0}, "change_in_the_resistance_on_every_other_k_point_percent": 0.5}, "LAK": {"specific_resistance_fOhm_m2": 0.417, "conductance_per_fOhm_m2": 1.184, "perfect_crystal's_ballistic_conductance_per_fOhm_m2": {"lower grain": 2.35, "upper grain": 2.33}, "percent_of_channels_reflected": {"lower grain": 49.7, "upper grain": 49.2}, "percent_that_must_reflect_for_want_of_a_channel_at_the_same_wavevector_of_this_cell": {"lower grain": 3.0, "upper grain": 2.0}, "change_in_the_resistance_on_every_other_k_point_percent": 0.1}}, "its_range_across_methods_as_percent_of_their_mean": 4.1, "resistivity_that_one_such_boundary_across_a_line_every_10_nm_would_add_uOhm_cm": {"r²SCAN": 4.27, "PBEsol": 4.35, "LAK": 4.17}, "the_clean_boundary": {"r²SCAN_energy_J_m2": 1.53, "specific_resistance_fOhm_m2": {"r²SCAN": 0.414, "PBEsol": 0.423, "LAK": 0.403}}, "added_resistance": {"fOhm_m2": {"r²SCAN": 0.013, "PBEsol": 0.012, "LAK": 0.015}, "as_percent_of_the_clean": {"r²SCAN": 3.2, "PBEsol": 2.8, "LAK": 3.7}, "agreement": "Every method has the resistance rise.", "fOhm_m2_on_every_other_k_point": {"r²SCAN": 0.014, "PBEsol": 0.012, "LAK": 0.015}}, "the_boundary": {"about": "In r²SCAN, against the perfect crystal with as many atoms. An atom is disturbed if its dozen or so nearest neighbours lie, as a root mean square, over 0.27 Å from their places on either side. Those counts, the distances and the holes are of the host's atoms alone. A guest's neighbours reach to 1.25 times its shortest bond to another element, allowing for the atoms' sizes.", "guests": [{"height_over_the_boundary's_plane_A": 1.7, "neighbours_A": [["Rh", 1.99], ["Rh", 1.99], ["Rh", 2.02], ["Rh", 2.02], ["Rh", 2.03], ["Rh", 2.1]], "Voronoi_volume_A3": 8.3, "Bader_charge_e": -0.59}], "the_guest_in_the_bulk": {"sort": "an added atom", "neighbours_A": [["Rh", 2.0], ["Rh", 2.0], ["Rh", 2.0], ["Rh", 2.0], ["Rh", 2.0], ["Rh", 2.0]], "Voronoi_volume_A3": 8.0, "Bader_charge_e": -0.59}, "farthest_that_a_host_atom_moved_A": 0.33, "with_the_guests": {"repeat's_area_A2": 108.3, "excess_volume_A3_per_A2": 0.34, "disturbed_atoms_per_nm2": 36.0, "thickness_of_their_layer_A": 7.6, "change_in_pairs_within_3.24_A_per_nm2": {"Rh–Rh": -20.3}, "shortest_distances_A": {"Rh–Rh": {"here": 2.45, "in_the_bulk": 2.69}}, "roomiest_hole's_distance_to_its_atoms_A": {"here": 2.15, "in_the_bulk": 1.9}}, "clean": {"repeat's_area_A2": 108.3, "excess_volume_A3_per_A2": 0.29, "disturbed_atoms_per_nm2": 36.0, "thickness_of_their_layer_A": 7.5, "change_in_pairs_within_3.24_A_per_nm2": {"Rh–Rh": -22.2}, "shortest_distances_A": {"Rh–Rh": {"here": 2.46, "in_the_bulk": 2.69}}, "roomiest_hole's_distance_to_its_atoms_A": {"here": 2.19, "in_the_bulk": 1.9}}}, "structure": {"repeat_in_the_plane_A": [[9.6897, 0.0, 0.0], [2.2361, 11.1804, 0.0]], "lower_crystal": {"fills_the_heights_below_A": 0.0, "vectors_A": [[0.7454, 3.7268, 0.0], [-8.9443, 3.7268, 0.0], [-2.6088, 0.5218, 0.3801]], "atoms_A": [["Rh", 6.895, 3.466, -0.19]]}, "atoms_between_A": [["Rh", 5.024, 7.709, 0.183], ["Rh", 3.546, 0.263, 0.19], ["Rh", 4.291, 3.99, 0.195], ["Rh", 2.425, 8.234, 0.564], ["Rh", 0.936, 0.784, 0.575], ["Rh", 1.679, 4.509, 0.58], ["Rh", 9.498, 8.753, 0.924], ["Rh", 8.011, 1.303, 0.941], ["Rh", 8.764, 5.041, 0.958], ["Rh", 5.409, 1.833, 1.328], ["Rh", 6.886, 9.272, 1.335], ["Rh", 6.149, 5.557, 1.337], ["Rh", 3.539, 6.064, 1.71], ["Rh", 4.291, 9.807, 1.713], ["Rh", 2.802, 2.353, 1.717], ["Rh", 11.367, 10.32, 2.074], ["Rh", 10.625, 6.6, 2.083], ["Rh", 9.874, 2.871, 2.093], ["Rh", 8.748, 10.834, 2.45], ["Rh", 8.004, 7.128, 2.473], ["Rh", 7.271, 3.401, 2.476], ["Rh", 3.914, 0.203, 2.838], ["Rh", 4.658, 3.918, 2.856], ["Rh", 5.388, 7.63, 2.856], ["Rh", 2.801, 8.161, 3.214], ["Rh", 1.31, 0.72, 3.237], ["Rh", 2.049, 4.417, 3.25], ["Rh", 8.369, 1.224, 3.569], ["Rh", 9.88, 8.679, 3.584], ["Rh", 9.129, 4.97, 3.608], ["Rh", 7.234, 9.2, 3.986], ["Rh", 5.784, 1.761, 4.003], ["Rh", 6.52, 5.493, 4.021], ["Rh", 4.655, 9.762, 4.353], ["Rh", 3.175, 2.275, 4.385], ["Rh", 3.904, 5.974, 4.391], ["Rh", 1.318, 6.51, 4.722], ["Rh", 2.075, 10.237, 4.73], ["Rh", 0.555, 2.786, 4.747], ["Rh", 9.091, 10.749, 5.065], ["Rh", 8.37, 7.051, 5.121], ["Rh", 7.649, 3.345, 5.181], ["Rh", 5.059, 3.833, 5.473], ["Rh", 4.302, 0.171, 5.492], ["Rh", 5.747, 7.553, 5.554], ["Rh", 3.188, 8.106, 5.842], ["Rh", 1.729, 0.699, 5.981], ["Rh", 2.378, 4.252, 5.991], ["Rh", 8.759, 1.049, 6.135], ["Rh", 10.272, 8.599, 6.193], ["Rh", 9.479, 4.923, 6.276], ["Rh", 7.625, 9.128, 6.672], ["Rh", 6.849, 5.488, 6.701], ["Rh", 6.252, 1.73, 6.724], ["Rh", 5.118, 9.67, 6.914], ["Rh", 4.207, 5.743, 7.122], ["Rh", 1.704, 6.526, 7.328], ["Rh", 10.193, 2.724, 7.352], ["Rh", 2.536, 10.291, 7.56], ["Rh", 9.544, 10.523, 7.6], ["Rh", 8.82, 6.968, 7.696], ["Rh", 4.188, 3.089, 7.73], ["Rh", 4.45, 0.371, 8.047], ["Rh", 7.904, 3.852, 8.272], ["Rh", 3.733, 7.933, 8.363], ["Rh", 6.3, 7.596, 8.438], ["Rh", 8.277, 1.351, 8.604], ["Rh", 2.103, 4.463, 8.671], ["Rh", 2.242, 1.589, 8.795], ["Rh", 10.801, 8.518, 8.801], ["Rh", 5.617, 5.023, 9.195], ["Rh", 4.714, 10.241, 9.299], ["Rh", 5.954, 2.279, 9.43], ["Rh", 8.471, 10.86, 9.792], ["Rh", 9.233, 5.576, 9.827], ["Rh", 8.597, 8.259, 9.849], ["Rh", 9.64, 2.922, 10.018], ["C", 1.926, 3.083, 10.135], ["Rh", 0.293, 0.175, 10.143], ["Rh", 3.395, 6.188, 10.324], ["Rh", 3.852, 3.466, 10.451], ["Rh", 2.932, 8.808, 10.541], ["Rh", 4.062, 0.744, 10.684], ["Rh", 6.558, 9.284, 10.832], ["Rh", 6.946, 6.632, 10.857], ["Rh", 7.387, 4.0, 10.963], ["Rh", 7.801, 1.317, 11.2], ["Rh", 10.339, 9.821, 11.292], ["Rh", 10.711, 7.214, 11.323], ["Rh", 1.468, 4.616, 11.492], ["Rh", 1.834, 1.82, 11.705], ["Rh", 4.419, 10.403, 11.913], ["Rh", 4.782, 7.746, 11.987], ["Rh", 5.159, 5.111, 12.008], ["Rh", 5.548, 2.42, 12.154], ["Rh", 8.155, 10.932, 12.369], ["Rh", 8.484, 8.276, 12.479], ["Rh", 8.879, 5.633, 12.492], ["Rh", 9.241, 2.976, 12.688], ["Rh", 9.61, 0.301, 12.84], ["Rh", 2.909, 6.194, 13.02], ["Rh", 2.546, 8.837, 13.061], ["Rh", 3.307, 3.52, 13.175], ["Rh", 3.684, 0.866, 13.36], ["Rh", 6.286, 9.378, 13.515], ["Rh", 6.653, 6.72, 13.579], ["Rh", 7.012, 4.074, 13.662], ["Rh", 7.392, 1.401, 13.84], ["Rh", 9.996, 9.919, 14.001], ["Rh", 10.365, 7.268, 14.083], ["Rh", 1.05, 4.613, 14.164], ["Rh", 1.424, 1.955, 14.335], ["Rh", 4.043, 10.476, 14.532], ["Rh", 4.419, 7.812, 14.643], ["Rh", 4.789, 5.159, 14.659], ["Rh", 5.171, 2.51, 14.831], ["Rh", 7.775, 11.024, 15.016], ["Rh", 8.136, 8.366, 15.137]], "upper_crystal": {"fills_the_heights_above_A": 15.166, "vectors_A": [[9.6897, 0.0, 0.0], [2.2361, 11.1804, 0.0], [0.3727, -2.6585, 0.1267]], "atoms_A": [["Rh", 8.515, 5.705, 15.229]]}}, "run_times": ["relaxations of the guest in the boundary's holes, on the learned potential PET-MAD (236 atoms): 801 s on 32 vCPUs (AMD EPYC).", "r²SCAN relaxation of the boundary with its guest, in our DFT code (236 atoms): 248 s on 32 vCPUs (AMD EPYC).", "r²SCAN single points of the grains' perfect crystals, in our DFT code, 2 runs (1 atoms): 9 to 11 s each on one H200.", "r²SCAN relaxation of the clean boundary, in our DFT code (234 atoms): 13 s on one H200.", "relaxations of the guest in the perfect crystal's holes, on the learned potential PET-MAD (145 atoms): 53 s on 32 vCPUs (Intel Xeon).", "r²SCAN relaxation of the guest in the perfect crystal, in our DFT code, 3 runs (144 to 145 atoms): 11 to 31 s each on one H200.", "r²SCAN single point of the perfect supercell, in our DFT code, 2 runs (144 atoms): 12 to 71 s each on one H200.", "r²SCAN single point of the guest in the perfect crystal, in our DFT code (145 atoms): 90 s on one H200.", "PBEsol relaxation of the bulk, in our DFT code (1 atoms): 6 s on 16 vCPUs (AMD EPYC).", "PBEsol single point of the guest in the perfect crystal, in our DFT code (145 atoms): 71 s on one H200.", "PBEsol single point of the perfect supercell, in our DFT code (144 atoms): 40 s on one H200.", "RPBE relaxation of the bulk, in our DFT code (1 atoms): 6 s on 16 vCPUs (AMD EPYC).", "RPBE single point of the guest in the perfect crystal, in our DFT code (145 atoms): 49 s on one H200.", "RPBE single point of the perfect supercell, in our DFT code (144 atoms): 49 s on one H200.", "r²SCAN single point of the bicrystal with its guests, in our DFT code (236 atoms): 157 s on one H100.", "PBEsol single point of the bicrystal with its guests, in our DFT code (236 atoms): 64 s on one H100.", "PBEsol single points of the grains' perfect crystals, in our DFT code (1 atoms): 9 s on one H200.", "RPBE single point of the bicrystal with its guests, in our DFT code (236 atoms): 52 s on one H100.", "RPBE single points of the grains' perfect crystals, in our DFT code (1 atoms): 26 s on one H200.", "r²SCAN single point of the bicrystal, in our DFT code (234 atoms): 86 s on one H200.", "PBEsol single point of the bicrystal, in our DFT code (234 atoms): 45 s on one H200.", "RPBE single point of the bicrystal, in our DFT code (234 atoms): 47 s on one H200.", "r²SCAN transmission in our DFT code (353 atoms): 367 s on one H100.", "PBEsol transmission in our DFT code (353 atoms): 338 s on one H100.", "LAK transmission in our DFT code (353 atoms): 410 s on one H100.", "r²SCAN transmission in our DFT code (352 atoms): 348 s on one H200.", "PBEsol transmission in our DFT code (352 atoms): 301 s on one H200.", "LAK transmission in our DFT code (352 atoms): 393 s on one H200.", "r²SCAN relaxation of the boundary with its guests taken out again, in our DFT code (234 atoms): 613 s on 32 vCPUs (Intel Xeon)."]}